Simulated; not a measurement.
{"fragment": "MoNCl4", "formula": "MoNCl4", "face": "β-Mo₂N(001)", "about": "Part of a network of reactions for the thermal atomic layer deposition of Mo2N on itself. The slab was cut from the crystal at rev-vdW-DF2's lattice (a = 4.244, c = 7.987 Å), and is 10.3 Å thick, with its lowest 67% of atoms held and Mo and N outermost. In rev-vdW-DF2 it had the lowest surface energy of 12 endings with the film's own formula, of 8 low-index faces that aren't polar, each in its smallest cell. In rev-vdW-DF2's tests of this slab with Cl, CO and an adatom, a finer k-mesh than the energies' moved an energy of adsorption by up to 0.03 eV (1.3%), a wider cell (where the site was the same) by 0.01 eV (0.4%), and more held layers by 0.01 eV (0.6%), where the percentages are of those energies' mean size. In rev-vdW-DF2 3.5% of the bulk crystal's phonon modes are imaginary, down to 125i cm⁻¹, so it may distort, though this slab didn't. By that functional's static energies this ending would take up more N wherever the film is stable, so a lone fragment here binds to a face that would probably be partly covered. Vibrations are taken on a rigid slab, so by the reduced mass the stretch of a bond to one of its N, other than H's, can be a quarter or more too low. The film is taken to be this form of the crystal, though it may grow in another, or be amorphous.", "method": "Plane-wave PAW DFT. rev-vdW-DF2 made the structures and vibrations, from starts that learned potentials proposed, and r²SCAN+rVV10, optB88-vdW and RPBE are single points on those structures. optB88-vdW is close kin to rev-vdW-DF2, so their agreement shows little, and RPBE has no dispersion, so it binds large fragments too weakly. A star marks what is adsorbed. Each fragment is alone in its cell on a clean face, where a film that grows is crowded and rough. Energies are electronic, with no zero-point energy unless they say so. The slab is Mo72N36, with its lowest 72 atoms held, in a cell of 1.08 nm² by 27.5 Å, with a dipole correction. Its k-mesh is 2×2 shifted for structures and 3×3 shifted for energies, which are extrapolated from a Gaussian smearing of 0.2 eV. Each energy had a search for lower electronic states. rev-vdW-DF2's also tested for a magnet, and the other methods have spin only where it found one. Free molecules and solids were relaxed in rev-vdW-DF2 too, in cells and meshes of their own, and each method has one cutoff for them and the slab. Atoms count as bonded within 1.22 times the sum of their covalent radii plus 0.1 Å, and hollows of different stacking aren't told apart. Wavenumbers are with the slab held still, so by the reduced mass the stretch of a bond to one of its atoms is too low, by up to about half where that atom is much the lighter.", "search": "The learned potential PET-MAD relaxed 112 starts, which were made by docking it at random sites. It then tried 96 changes to the lowest. Another learned potential relaxed 144 more starts. DFT relaxed 3 of the proposed structures.", "known_errors": ["Against 9 binding energies of H, O and small molecules on Ru, Rh and Ir, derived from measurements, the mean absolute error was 0.33 eV (29% of the mean size) in rev-vdW-DF2, 0.49 (43%) in r²SCAN+rVV10, 0.33 (29%) in optB88-vdW and 0.29 (25%) in RPBE. In rev-vdW-DF2, all of them were too strong. RPBE's error is mostly that of NH₃ and two alkanes, which it binds too weakly or not at all. In rev-vdW-DF2, 7 differences between them of over 0.2 eV (0.61 on average) were 25% off, and 100% had the right sign. So rev-vdW-DF2 missed our pass mark (0.2 eV and 25%, with differences under 50% off and 85% right in sign). Trends between faces are barely tested. No measured case had a halogen, a precursor or a large ligand, or was on Mo or a compound.", "In all 26 whole reactions that were checked against tabulated enthalpies (of metal halides, carbonyls and RuO₄), all four methods put the way from the gaseous precursor to the film too far uphill, by a mean 1.6 to 1.9 eV a molecule (47% to 57% of the mean size). Their spread doesn't show this error, and how it's shared among the steps is unknown.", "A random 75 early fragments were searched again, about three times as hard and from another seed. In rev-vdW-DF2 that found a state over 0.1 eV lower (3% of a mean formation energy) in 6 of them, by at most 0.8 eV. The larger ones among them had had about 50 to 65 starts on PET-MAD, where later ones have 112."], "first_starts_that_became_something_else_on_PET-MAD": {"MoNCl2* + 2 Cl*": 47, "MoNCl3* + Cl*": 37, "MoNCl* + 3 Cl*": 2, "MoCl3* + Cl* + N*": 1}, "formation_energy_eV": {"reaction": "Mo(solid) + 4 HCl(g) + NH3(g) → MoNCl4* + 3.5 H2(g)", "rev-vdW-DF2": -5.92, "r²SCAN+rVV10": -6.4, "optB88-vdW": -6.34, "RPBE": -3.98, "range": "2.42 eV, 43% of their mean size (0.48 eV without RPBE)", "signs": "agree"}, "in_rev-vdW-DF2": {"bonded": "Mo to 4 Mo; Cl to 1 Mo (×3); N to 1 Mo", "bonds_to_the_slab_Å": {"Mo1–Mo(s)": [3.09, 3.09, 3.15, 3.15], "Cl2–Mo(s)": [2.42], "Cl3–Mo(s)": [2.45], "Cl4–Mo(s)": [2.45], "N6–Mo(s)": [2.0]}, "own_bonds_Å": {"Mo1–Cl2": 2.76, "Mo1–Cl3": 2.46, "Mo1–Cl4": 2.46, "Mo1–Cl5": 2.33, "Mo1–N6": 1.72}, "bader_charge_e": -1.54, "bader_charges_e": {"Mo1": 1.55, "Cl2": -0.58, "Cl3": -0.54, "Cl4": -0.54, "Cl5": -0.49, "N6": -0.95}, "work_function_eV": {"clean": 4.15, "with_it": 5.48}, "d_band_centre_of_the_bonded_atoms_when_clean_eV": -0.3, "largest_move_of_a_slab_atom_Å": 0.13, "wavenumbers_cm-1": "52 55 96 99 112 118 131 136 144 228 233 267 277 277 320 355 477 890", "poses_and_their_eV_above_it_on_the_structures_mesh": [["Mo to 4 Mo; Cl to 1 Mo (×3); N to 1 Mo", 0.0], ["Mo to 4 Mo; Cl to 1 Mo (×4); N to 5 Mo", 0.19]], "structure_Å": "Mo1 0.00 0.00 2.07; Cl2 -1.94 1.96 2.11; Cl3 1.65 1.82 2.17; Cl4 -1.84 -1.64 2.18; Cl5 -0.20 0.21 4.39; N6 1.19 -1.20 1.77; Mo(s) -1.53 -1.50 -0.24; Mo(s) 1.49 1.51 -0.25; Mo(s) -1.47 1.47 -0.21; Mo(s) 1.48 -1.49 -0.19"}, "doubts": ["Some of these results are doubtful; see the notes after them."], "notes_on_the_results": {"doubts": ["In DFT 1 of its 3 starts didn't stay whole, and the lowest of those became MoNCl3* + Cl*, so this minimum may be a high and short-lived one, whose energy is no guide to how strongly the face binds it."]}, "run_times": ["a search for a fragment's poses with the learned potential PET-MAD (114 atoms): 1,038 s on 16 vCPUs (AMD EPYC).", "relaxations with a learned potential, and not DFT (114 atoms): 28 s on one shared H100.", "rev-vdW-DF2 relaxation of a slab, 4 runs (108 to 114 atoms): 56 to 3,386 s each on 16 vCPUs (AMD EPYC, Intel Xeon).", "rev-vdW-DF2 single point on a slab, with a search for lower electronic states, 3 runs (108 to 114 atoms): 31 to 2,918 s each on 16 vCPUs (AMD EPYC, Intel Xeon).", "r²SCAN+rVV10 single point on a slab, with a search for lower electronic states, 2 runs (108 to 114 atoms): 227 to 320 s each on 16 vCPUs (AMD EPYC).", "optB88-vdW single point on a slab, with a search for lower electronic states, 2 runs (108 to 114 atoms): 95 to 224 s each on 16 vCPUs (Intel Xeon).", "RPBE single point on a slab, with a search for lower electronic states, 2 runs (108 to 114 atoms): 57 to 122 s each on 16 vCPUs (AMD EPYC, Intel Xeon).", "rev-vdW-DF2 force constants of an adsorbate by finite differences in the DFT code (114 atoms): 938 s on 16 vCPUs (Intel Xeon)."]}